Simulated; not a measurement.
{"formula": "Sr3CdPtO6", "space_group": "R-3c", "property": "phonon spectrum", "method": {"name": "harmonic phonons by finite displacements in r²SCAN", "program": "The DFT code for the forces and phonopy 4.13 for the interpolation, with our own scripts for the force constants and sums", "known_error": "In our tests of r²SCAN on insulators without moments, the highest optical frequency at Γ, without any longitudinal shift, was typically 1.3% from the measured one (91 crystals) and the entropy at 298 K 1.2% (62), with nine in ten within about 6 and 4%, but one soft polar mode was 30% too low."}, "notes": ["The force constants are from frozen waves at 4 distinct wavevectors, on a superlattice that is at least 13 Å across.", "The LO–TO splitting is from Born charges and ε∞ found by perturbation theory with r²SCAN.", "The optical frequencies at Γ are without the shift of the longitudinal modes.", "The sums over the modes are given whether or not the crystal survives to each temperature, and leave out anharmonicity and thermal expansion.", "An instability between the calculated wavevectors could be missed, as could a weak one to a uniform strain.", "The Debye temperature is that of a Debye spectrum with the same mean frequency, and can lie far from the usual one, which rests on the sound waves.", "The dispersion's lines are in the reciprocal axes of the conventional cell, and run from Γ up to the wave that doubles the primitive cell. A point with * is interpolated, which is least sure for the lowest branches, and can make a real mode imaginary. At ζ = 0 the longitudinal modes have their shift for that direction.", "Wavevectors q are in the reciprocal axes of the conventional cell.", "The values leave out spin–orbit coupling.", "The remaining notes are on the crystal's structure and ground state.", "In our tests on compounds of Rh, Ir, Pd, Pt or Au with oxygen or a halogen, the gap in r²SCAN was typically 30 to 50% narrower than HSE06's, which may itself be too wide."], "values": {"has_imaginary_modes": false, "highest_frequency_cm-1": 608, "optical_frequencies_at_gamma_cm-1": [86, 86, 113, 113, 114, 114, 114, 116, 118, 119, 119, 127, 127, 131, 150, 155, 156, 156, 156, 156, 174, 181, 181, 188, 188, 201, 202, 214, 228, 239, 239, 247, 247, 276, 311, 318, 318, 331, 331, 332, 332, 358, 359, 359, 362, 362, 383, 383, 390, 430, 469, 490, 500, 500, 526, 539, 539, 570, 570, 580, 580, 584, 594], "highest_longitudinal_frequency_at_gamma_cm-1": 608, "frequencies_at_zone_boundary_cm-1": {"q = (1/2, 0, 1/2)": [63, 63, 71, 71, 101, 101, 108, 108, 112, 112, 119, 119, 124, 124, 128, 128, 134, 134, 146, 146, 156, 156, 170, 170, 180, 180, 189, 189, 208, 208, 219, 219, 238, 238, 242, 242, 292, 292, 318, 318, 327, 327, 347, 347, 355, 355, 370, 370, 375, 375, 391, 391, 449, 449, 512, 512, 521, 521, 554, 554, 575, 575, 589, 589, 592, 592], "q = (0, 1/2, 1)": [75, 80, 81, 85, 92, 93, 96, 99, 107, 113, 118, 121, 125, 129, 136, 140, 142, 145, 149, 153, 157, 162, 164, 170, 172, 174, 186, 187, 188, 196, 200, 211, 216, 232, 252, 279, 292, 306, 308, 312, 333, 335, 336, 350, 351, 356, 368, 369, 377, 383, 400, 402, 434, 449, 501, 510, 524, 540, 557, 565, 574, 579, 582, 586, 592, 595], "q = (0, 0, 3/2)": [92, 92, 92, 92, 105, 105, 107, 107, 107, 107, 113, 113, 124, 124, 124, 124, 149, 149, 149, 149, 155, 155, 165, 165, 165, 165, 182, 182, 201, 201, 213, 213, 232, 232, 232, 232, 309, 309, 326, 326, 326, 326, 358, 358, 358, 358, 364, 364, 364, 364, 385, 385, 444, 444, 541, 541, 541, 541, 547, 547, 580, 580, 580, 580, 591, 591]}, "dispersion_cm-1": {"(ζ, 0, 0)": {"ζ = 0": [0, 0, 0, 86, 86, 113, 113, 114, 114, 116, 118, 118, 119, 119, 127, 127, 131, 150, 155, 156, 156, 156, 170, 174, 181, 188, 188, 201, 202, 214, 214, 228, 239, 239, 247, 247, 276, 311, 318, 323, 331, 331, 332, 339, 358, 359, 359, 362, 368, 383, 390, 401, 430, 469, 490, 500, 516, 526, 539, 570, 570, 580, 580, 584, 594, 608], "ζ = 3/4*": [74, 76, 79, 79, 96, 97, 101, 106, 107, 109, 116, 121, 125, 129, 137, 138, 142, 146, 151, 152, 154, 161, 164, 170, 172, 173, 177, 190, 193, 200, 208, 210, 217, 218, 256, 269, 296, 306, 311, 314, 332, 332, 342, 344, 356, 365, 367, 369, 376, 377, 394, 403, 431, 450, 510, 513, 525, 545, 559, 559, 570, 572, 584, 586, 594, 595], "ζ = 3/2": [75, 80, 81, 85, 92, 93, 96, 99, 107, 113, 118, 121, 125, 129, 136, 140, 142, 145, 149, 153, 157, 162, 164, 170, 172, 174, 186, 187, 188, 196, 200, 211, 216, 232, 252, 279, 292, 306, 308, 312, 333, 335, 336, 350, 351, 356, 368, 369, 377, 383, 400, 402, 434, 449, 501, 510, 524, 540, 557, 565, 574, 579, 582, 586, 592, 595]}, "(ζ, ζ, 0)": {"ζ = 0": [0, 0, 0, 86, 86, 113, 113, 114, 114, 116, 118, 118, 119, 119, 127, 127, 131, 150, 155, 156, 156, 156, 170, 174, 181, 188, 188, 201, 202, 214, 214, 228, 239, 239, 247, 247, 276, 311, 318, 323, 331, 331, 332, 339, 358, 359, 359, 362, 368, 383, 390, 401, 430, 469, 490, 500, 516, 526, 539, 570, 570, 580, 580, 584, 594, 608], "ζ = 1/3*": [57, 63, 82, 90, 91, 95, 98, 108, 109, 115, 118, 120, 125, 127, 128, 135, 137, 142, 151, 159, 160, 164, 166, 167, 168, 176, 186, 194, 198, 205, 208, 211, 217, 233, 250, 271, 298, 299, 308, 318, 329, 334, 339, 342, 353, 355, 369, 372, 375, 384, 393, 400, 433, 456, 503, 512, 520, 531, 553, 562, 572, 581, 581, 584, 595, 599], "ζ = 1/2": [75, 80, 81, 85, 92, 93, 96, 99, 107, 113, 118, 121, 125, 129, 136, 140, 142, 145, 149, 153, 157, 162, 164, 170, 172, 174, 186, 187, 188, 196, 200, 211, 216, 232, 252, 279, 292, 306, 308, 312, 333, 335, 336, 350, 351, 356, 368, 369, 377, 383, 400, 402, 434, 449, 501, 510, 524, 540, 557, 565, 574, 579, 582, 586, 592, 595]}, "(0, 0, ζ)": {"ζ = 0": [0, 0, 0, 86, 86, 113, 113, 114, 114, 114, 116, 119, 119, 127, 127, 127, 135, 150, 155, 156, 156, 156, 156, 174, 181, 181, 188, 188, 201, 202, 228, 239, 239, 241, 247, 247, 276, 311, 318, 318, 331, 331, 332, 332, 358, 359, 359, 362, 362, 383, 383, 417, 430, 469, 500, 500, 526, 539, 539, 570, 570, 580, 580, 584, 593, 594], "ζ = 3/4*": [59, 59, 87, 87, 91, 103, 103, 104, 106, 106, 116, 120, 120, 128, 135, 135, 146, 146, 152, 152, 153, 156, 156, 170, 170, 183, 183, 190, 199, 207, 211, 211, 213, 220, 262, 262, 290, 310, 310, 317, 322, 322, 347, 347, 366, 366, 366, 366, 379, 379, 393, 400, 441, 445, 509, 509, 522, 546, 546, 568, 568, 576, 587, 587, 589, 590], "ζ = 3/2": [92, 92, 92, 92, 105, 105, 107, 107, 107, 107, 113, 113, 124, 124, 124, 124, 149, 149, 149, 149, 155, 155, 165, 165, 165, 165, 182, 182, 201, 201, 213, 213, 232, 232, 232, 232, 309, 309, 326, 326, 326, 326, 358, 358, 358, 358, 364, 364, 364, 364, 385, 385, 444, 444, 541, 541, 541, 541, 547, 547, 580, 580, 580, 580, 591, 591]}}, "density_of_states": {"bin_width_cm-1": 40, "percent_of_modes": [0, 3, 14, 15, 11, 8, 3, 5, 9, 9, 1, 2, 3, 5, 10, 0]}, "mean_frequency_cm-1": 281, "mean_frequency_by_element_cm-1": {"Sr": 143, "Cd": 135, "Pt": 197, "O": 389}, "debye_temperature_of_the_mean_frequency_K": 540, "widest_gap_cm-1": 21, "branch_groups": [{"branches": 52, "range_cm-1": [0, 417], "kinetic_energy_percent": {"O": 44, "Sr": 35, "Cd": 11, "Pt": 10}}, {"branches": 2, "range_cm-1": [430, 469], "kinetic_energy_percent": {"O": 98}}, {"branches": 12, "range_cm-1": [490, 608], "kinetic_energy_percent": {"O": 94}}], "zero_point_energy_meV_per_atom": 52.3, "vibrational_free_energy_meV_per_atom": {"50 K": 52, "100 K": 50, "200 K": 38, "298 K": 17, "600 K": -86, "1000 K": -280}, "vibrational_entropy_J_per_K_mol_atoms": {"50 K": 1.8, "100 K": 6.8, "200 K": 16.6, "298 K": 24.3, "600 K": 40.1, "1000 K": 52.4}, "isochoric_heat_capacity_J_per_K_mol_atoms": {"50 K": 4.3, "100 K": 10.5, "200 K": 17.6, "298 K": 20.8, "600 K": 23.7, "1000 K": 24.5}, "isochoric_specific_heat_at_298_K_J_per_g_K": 0.344, "mean_on_site_force_constant_N_per_m": {"Sr": 116, "Cd": 150, "Pt": 677, "O": 160}, "rms_displacement_along_one_axis_at_298_K_Å": {"Sr": 0.077, "Cd": 0.08, "Pt": 0.055, "O": 0.083}, "rms_displacement_along_one_axis_at_0_K_Å": {"Sr": 0.039, "Cd": 0.037, "Pt": 0.025, "O": 0.057}, "rms_displacement_by_axis_at_298_K_Å": {"Sr": {"c": 0.079, "perpendicular to c": 0.076}, "Cd": {"c": 0.063, "perpendicular to c": 0.087}, "Pt": {"c": 0.053, "perpendicular to c": 0.056}, "O": {"c": 0.081, "perpendicular to c": 0.085}}}, "structure": {"cell": {"a": 9.637, "c": 11.674}, "sites": [["Sr", "18e", 0.3636, 0, 0.25], ["Cd", "6a", 0, 0, 0.25], ["Pt", "6b", 0, 0, 0], ["O", "36f", 0.0222, 0.1787, 0.3942]], "relaxed_in": "r²SCAN", "starting_structure": "a measured one from the Crystallography Open Database"}, "ground_state": {"method": "r²SCAN", "program": "dft", "energy_above_hull_meV_per_atom": 0, "magnetic_order": "none"}, "notes_on_the_results": {"notes": ["The zone's boundary is listed only where a wave doubles the cell. The softest mode there has 35% of its kinetic energy on Sr, 32% on Cd, 20% on Pt and 12% on O, and moves the atoms mostly perpendicular to c. Cd moves furthest."]}, "run_times": {"this_property": ["r²SCAN single point (22 atoms, 4×4×4 k-mesh): 17 s on 4 vCPUs (AMD EPYC).", "r²SCAN single point, 56 runs: from 13 s (22 atoms, 4×4×4 k-mesh) to 50 s (44 atoms, 32 k-points) on 16 vCPUs (AMD EPYC), summing to 29 min.", "r²SCAN DFPT permittivity and Born charges with their ground state (22 atoms, 54 k-points, further k-points of its own for the field's response): 20 s on 16 vCPUs (AMD EPYC).", "phonopy, phonon spectrum and thermal properties from given force constants (22 atoms): 6 s on 4 vCPUs (Intel Xeon).", "phonopy, phonon density of states from given force constants (22 atoms): 2 s on 4 vCPUs (Intel Xeon).", "phonopy, phonon dispersion from given force constants (22 atoms): 2 s on 4 vCPUs (Intel Xeon).", "Together these used 7.8 vCPU-hours."]}}